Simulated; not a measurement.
{"formula": "AgCuNp2O8", "space_group": "P-1", "property": "band gap", "method": {"name": "HSE06, without phonons or spin–orbit coupling", "program": "dft", "known_error": "We have no test on such magnets, and in our tests on four magnetic dioxides of actinides HSE06 missed the measured gap by 0.3 eV on average."}, "notes": ["Whether the gap is direct is judged in the zone of the magnetic cell, which is twice as large as the crystal's primitive cell and folds its bands.", "HSE06 can hold up moments and open a false gap in a compound of more than divalent copper that is really a metal.", "Spin–orbit coupling, which is left out, splits a partly filled f shell, and may change this gap markedly.", "The remaining notes are on the crystal's structure and ground state.", "The crystal's structure is within 0.1 Å of space group C2/m.", "r²SCAN binds monovalent Cu in oxides too weakly against divalent Cu and the metal, by about 0.1 eV for each Cu atom in our test against measurement. So it makes Cu₂O unstable against CuO and Cu, though the real one is stable.", "A partly filled 5f shell has several states in r²SCAN, and a calculation can end in one that is up to 0.1 eV per atom above the lowest, with another gap and another ranking of the magnetic orders. An order of the 5f electrons can distort a crystal far more here than it really does: in our tests it strained a cubic one by 3.5%.", "The ground state's moments on neptunium are the spins alone, without the orbital moments that spin–orbit coupling brings. The real moments on neptunium, and their order, may be quite different, or they may vanish.", "r²SCAN puts the filled 5f levels of neptunium too high and the empty ones too low, so the real gap may be much wider than r²SCAN's, as it was by 1.5 to 2 eV in our tests of three dioxides.", "r²SCAN can choose the wrong magnetic order, or give one to a crystal that really has none."], "caution": "Some of these results are doubtful; see the notes after them.", "structure": {"cell": {"a": 4.703, "b": 4.708, "c": 7.09, "alpha": 86.31, "beta": 85.88, "gamma": 88.22}, "sites": [["Ag", "1a", 0, 0, 0], ["Cu", "1b", 0, 0, 0.5], ["Np", "2i", 0.4941, 0.4953, 0.2549], ["O", "2i", 0.2129, 0.2101, 0.289], ["O", "2i", 0.2262, 0.2221, 0.7637], ["O", "2i", 0.2965, 0.6998, 0.4984], ["O", "2i", 0.3097, 0.6853, 0.9977]], "relaxed_in": "r²SCAN", "starting_structure": "a calculated one from the Alexandria database"}, "values": {"band_gap_eV": 1.86, "gap_type": "indirect", "least_direct_gap_eV": 1.98, "band_gap_with_spin_orbit_eV": null}, "ground_state": {"method": "r²SCAN", "program": "dft", "energy_above_hull_meV_per_atom": 43, "band_gap_eV": 0.56, "band_gap_with_spin_orbit_eV": 0.49, "magnetic_order": "antiferromagnetic"}, "notes_on_the_results": {"notes": ["HSE06's state is the lower of two that were found with the d or f orbitals filled differently, by 4 meV per atom.", "HSE06 with spin–orbit coupling isn't set up here for magnets. The change that the coupling makes in r²SCAN would leave a gap of 1.79 eV, but what it does to this partly filled shell there needn't hold in HSE06.", "The remaining notes are on the crystal's structure and ground state.", "The crystal's relaxation began in space group Cmmm with 12 atoms in the primitive cell, and didn't keep that symmetry.", "Against the structure on which the magnetic orders were first compared, the lowest one's relaxation strains the crystal by up to 5.4% and shifts atoms by up to 0.21 Å."]}, "run_times": {"this_property": ["HSE06 single point with band energies, 2 runs (24 atoms, 30 k-points, bands at 10 k-points, spin-polarised): 21 min each on 16 vCPUs (Intel Xeon).", "PBEsol+U single point, 2 runs (24 atoms, 8 k-points, spin-polarised): 35 s each on 4 vCPUs (Intel Xeon).", "PBEsol+U search for the lowest filling of the orbitals (24 atoms, 8 k-points, spin-polarised, light settings): 1.9 min on 4 vCPUs (Intel Xeon).", "Together these used 12 vCPU-hours."]}}